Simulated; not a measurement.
{"formula": "Zn2Al2Sn", "space_group": "I4/mmm", "property": "orbital make-up of the electronic states", "method": {"name": "r²SCAN, with Löwdin's projections of the states", "program": "our DFT code", "known_error": "In our tests on 61 crystals, our DFT code and VASP agreed within 0.05 eV on a centre and 1 point on a share nine times in ten, but another choice of orbitals often changes a share by 10 to 60% of itself, and typically moves a centre by 0.1 eV, or by 0.3 for an early metal's d and 0.7 for a metal's p."}, "notes": ["Our DFT code projects the states on free atoms' orbitals, made orthogonal by Löwdin's method, and our own script averages over energy, so counts and shares are approximate.", "A shell's centre is the mean energy of the middle 80% of its filled states, over all its element's atoms, and its marks are the means around their 10% and 90% points. Its count includes its share of the bonds, so a formally empty shell has one too.", "In our tests against measurement (in arXiv:1505.05245 and arXiv:2007.11150), r²SCAN put the d states of Zn and Cd 1.6 to 3.2 eV too high.", "Energies are from the Fermi level, and states are counted down to −17 eV. A shell may have gaps between its marks, so its centre is a mean and needn't be a level. Weight in a distant band can pull a mark far out, and the centre too.", "Densities of states are of both spins, and are converged to about 5%, except beside narrow peaks and in dips. Those at the Fermi level are averaged over about 0.1 eV, so beside a steep edge they take in its tail.", "The rest of the states lies in shells that aren't named, such as most elements' outer s, or in no orbital, as between the atoms. Most metals' empty p shells aren't projected on, so their neighbours' counts and shares take in part of that weight.", "These states are calculated without spin–orbit coupling, which would split Sn 5p.", "The remaining notes are on the crystal's structure and ground state.", "r²SCAN puts grey tin, the reference for Sn, about 0.1 eV per atom too far below white tin, the metal (against the real difference in Mehl et al., arXiv:2010.07168). So a metal's formation energy can be about 0.1 eV too high for each Sn atom, as our fit to measured intermetallics also finds, with a wide scatter. That changes its energy above the hull only where elemental Sn is a competing phase."], "values": {"filled_shells": {"Zn 3d": {"electrons_per_atom": 9.9, "centre_eV": -7.92, "lower_mark_eV": -8.3, "upper_mark_eV": -7.5}, "Al 3p": {"electrons_per_atom": 2.5, "centre_eV": -4.07, "lower_mark_eV": -8.7, "upper_mark_eV": -0.8}, "Sn 5s": {"electrons_per_atom": 1.8, "centre_eV": -6.53, "lower_mark_eV": -9.7, "upper_mark_eV": -2.1}, "Sn 5p": {"electrons_per_atom": 2.7, "centre_eV": -3.21, "lower_mark_eV": -7.7, "upper_mark_eV": -0.7}}, "states_at_the_fermi_level_per_eV_per_atom": 0.38, "mean_states_per_eV_per_atom_in_ranges_from_the_fermi_level": {"−1.5 to 0 eV": 0.35, "−0.3 to 0 eV": 0.35, "0 to 0.3 eV": 0.38, "0 to 1.5 eV": 0.35}, "shares_at_the_fermi_level_percent": {"Al 3p": 36, "Sn 5p": 27, "Sn 5s": 6, "Zn 3d": 2, "the rest": 30}, "states_at_the_fermi_level_per_eV_per_atom_of_its_element": {"Zn 3d": 0.015, "Al 3p": 0.34, "Sn 5s": 0.11, "Sn 5p": 0.51}}, "structure": {"cell": {"a": 4.013, "c": 11.501}, "sites": [["Zn", "4e", 0, 0, 0.3945], ["Al", "4d", 0, 0.5, 0.25], ["Sn", "2a", 0, 0, 0]], "relaxed_in": "r²SCAN", "starting_structure": "a calculated one from the Open Quantum Materials Database"}, "ground_state": {"method": "r²SCAN", "program": "our DFT code", "energy_above_hull_meV_per_atom": 135, "magnetic_order": "none"}, "notes_on_the_results": {"notes": ["Within 1.5 eV of the Fermi level the density of states, per eV and atom and averaged over about 0.1 eV, is highest (0.43) at +1.45 eV. Within 1.5 eV of the Fermi level it is lowest (0.27) at +0.85 eV."]}, "run_times": {"this_property": ["Our DFT code, r²SCAN single point with density of states (5 atoms, 9×9×9 k-mesh, 17×17×17 k-mesh for the density of states): 39 s on 4 vCPUs (Intel Xeon)."]}}